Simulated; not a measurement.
{"formula": "Rb2NiVS4", "space_group": "Fddd", "property": "relaxed structure and formation energy", "method": {"name": "r²SCAN+rVV10", "program": "dft"}, "notes": ["A learned potential took the relaxation's first steps, and DFT finished it. No distortion of lower symmetry was looked for, except any that an order of spins or orbitals brings, so the crystal may be unstable against one.", "The hull is built from a list of measured and predicted phases of these elements, in the same method. Most of those were relaxed by a learned potential and then loosely by DFT, which in a few left the potential's cell as it was.", "In our tests the cohesive energies of 22 transition metals missed by 0.4 eV per atom on average, and a compound carries its elements' errors in proportion.", "Our list of phases has no other structure of this formula, so none was compared.", "r²SCAN's large moments can open a gap in a chalcogenide or pnictide of Fe, Co or Ni that is really a metal, as FeSe is, though a real gap may also be over twice as wide.", "r²SCAN+rVV10 can choose the wrong magnetic order, or give one to a crystal that really has none."], "values": {"formation_energy_eV_per_atom": -1.195, "energy_above_hull_meV_per_atom": 0, "cohesive_energy_eV_per_atom": 4.17, "band_gap_eV": 0.38, "gap_is_direct": false, "least_direct_gap_eV": 0.56, "density_g_per_cm3": 3.32, "volume_Å3_per_atom": 25.55, "magnetic_order": "antiferromagnetic", "kind_of_order_is_decided_in_this_method": true, "net_moment_μB_per_formula_unit": 0.0, "dimensions_of_bonding": 3, "is_polar": false, "nearest_neighbours_Å": {"V–S": 2.17, "Ni–S": 2.23, "Rb–S": 3.38}, "neighbours": {"Rb": "8 S at 3.38 to 3.54 Å", "Ni": "4 S at 2.23 Å and 2 V at 2.68 Å [NiS₄ tetrahedron, angles 103 to 115°]", "V": "4 S at 2.17 Å and 2 Ni at 2.68 Å [VS₄ tetrahedron, angles 107 to 113°]", "S": "1 V at 2.17 Å, 1 Ni at 2.23 Å (V–S–Ni 75°) and 4 Rb at 3.38 to 3.54 Å"}, "shortest_distances_of_other_pairs_Å": {"Rb–Ni": 3.96, "Rb–V": 3.96}, "lowest_mixture_of_other_formulas": [{"formula": "Rb3VS4", "space_group": "Pnma", "share_of_atoms": 0.571, "formation_energy_eV_per_atom": -1.405, "structure_is_from": "the Materials Project"}, {"formula": "Rb2Ni3S4", "space_group": "Fmmm", "share_of_atoms": 0.161, "formation_energy_eV_per_atom": -0.879, "structure_is_from": "the Materials Project"}, {"formula": "NiS", "space_group": "P6_3/mmc", "share_of_atoms": 0.143, "formation_energy_eV_per_atom": -0.506}, {"formula": "V3S4", "space_group": "C2/m", "share_of_atoms": 0.125, "formation_energy_eV_per_atom": -1.323, "structure_is_from": "the Materials Project"}], "energy_above_that_mixture_meV_per_atom": -13}, "structure": {"origin_choice": 2, "cell": {"a": 5.36, "b": 13.279, "c": 22.977}, "sites": [["Rb", "16g", 0.125, 0.125, 0.3014], ["Ni", "8a", 0.125, 0.125, 0.125], ["V", "8b", 0.125, 0.125, 0.625], ["S", "32h", 0.1171, 0.2791, 0.8231]], "relaxed_in": "r²SCAN+rVV10", "before_relaxation": {"source": "a calculated one from the Alexandria database", "space_group": "Fddd", "origin_choice": 2, "cell": {"a": 5.412, "b": 13.589, "c": 23.771}, "sites": [["Rb", "16g", 0.125, 0.125, 0.3014], ["Ni", "8a", 0.125, 0.125, 0.125], ["V", "8b", 0.125, 0.125, 0.625], ["S", "32h", 0.1181, 0.2826, 0.8238]]}}, "notes_on_the_results": {"notes": ["Through its 4 S, Ni shares edges with 2 V. Through its 4 S, V shares edges with 2 Ni. That count leaves out Rb.", "The formation energy is relative to bcc Rb, ferromagnetic fcc Ni, bcc V and orthorhombic S₈.", "The relaxed crystal is itself among the listed phases, one from Alexandria.", "The band gap is indirect, from the zone-boundary point k = (0.5, 0.5, 0.5) to the zone-boundary point k = (0, 0, 1). The least direct gap lies at a point near k = (0.38, 1, 0). Here k is in the reciprocal axes of the conventional cell."], "on_the_method": {"known_error": "On compounds with a large volume per atom in our tests, it missed measured formation enthalpies by 0.06 eV per atom and volumes by 1.7% on average. Its competing phases and elements may have used any of our builds. Put on one zero, their energies agreed within 0.13 meV per atom in nine of ten, but about one magnetic run in fifty ended in another state."}}, "run_times": {"relaxation_and_ground_state": ["The learned potential PET-OMat, first guess at the structure, which DFT may not use (16 atoms): 7 s on 4 vCPUs (Intel Xeon).", "r²SCAN+rVV10 single point, 3 runs (16 atoms): from 11 s (45 k-points, light settings) to 24 s (20 k-points, spin-polarised) on 4 vCPUs (AMD EPYC), summing to 57 s.", "r²SCAN+rVV10 single point, 10 runs (spin-polarised): from 6 s (16 atoms, 45 k-points, light settings) to 30 s (16 atoms, 160 k-points) on 16 vCPUs, summing to 2.6 min.", "r²SCAN+rVV10 relaxation (16 atoms, 48 k-points, spin-polarised, 6 steps): 17 s on 16 vCPUs (AMD EPYC).", "r²SCAN+rVV10 single point with band energies, 2 runs (16 atoms, 160 k-points, spin-polarised): 34 s (bands at 27 k-points) and 41 s (bands at 75 k-points) on 16 vCPUs (AMD EPYC).", "Together these used 71 vCPU-minutes."]}}